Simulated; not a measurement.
{"formula": "Ca2LaAu6", "space_group": "P6/mmm", "property": "optical response and colour of a metal", "method": {"name": "r²SCAN", "program": "dft", "known_error": "In our tests on 21 metals, its reflectance near 633 nm missed the measured one by 4 percentage points in the median, but by 19 to 28 in copper, TiN and AuAl₂, and in an earlier test by 38 in VN."}, "notes": ["The spectrum is that of independent particles, without local fields or spin–orbit coupling. The free electrons' damping isn't calculated, but taken as 0.1 eV. The transitions between bands are smeared by 0.1 eV, and their lifetimes, which would smooth peaks and dips, are left out.", "A reflectance is a flat surface's at normal incidence, and the colour is that of its mirror reflection in daylight. They and ε are means over polarisations. The film is free-standing and has that mean ε, and the sunlight is AM1.5G. The sphere is far smaller than the wavelength, and a value for a range is a mean over photon energy. The dip is the lowest clear local minimum from 390 to 750 nm, and its place is only rough.", "r²SCAN puts the filled d bands of Au too high, so any transitions from them begin too low, in a true metal by some tenths of an eV. r²SCAN misplaces the f levels of La, so the transitions from or to them are unreliable.", "The lowest plasmon is taken as the first energy at which ε₁ rises through zero with an ε₂ under 2, or under 5 if that zero is sharp. The strongest peak of energy loss can lie far higher. Over 8 eV ε₁ often grazes zero, so the plasmon can be many eV wide, and another zero could have counted. Its energy hasn't been tested against measurement."], "structure": {"cell": {"a": 8.169, "c": 3.631}, "sites": [["Ca", "2c", "1/3", "2/3", 0], ["La", "1a", 0, 0, 0], ["Au", "6k", 0.3348, 0, 0.5]], "relaxed_in": "r²SCAN", "starting_structure": "a calculated one from the Alexandria database"}, "values": {"unscreened_plasma_energy_of_free_electrons_eV": 4.53, "least_unscreened_plasma_energy_over_polarisations_eV": 3.96, "polarisation_of_plasmon_and_onset": "across c", "lowest_plasmon_eV": 8.33, "interband_onset_eV": null, "reflectance_percent": {"450 nm": 39, "550 nm": 51, "633 nm": 51, "650 nm": 51}, "permittivity_at_633_nm": {"ε1": -4.7, "ε2": 12}, "dip_in_reflectance": {"wavelength_nm": 400, "reflectance_percent": 29}, "interband_ε2": {"0.5 eV": 71, "0.75 eV": 24, "1 eV": 13, "1.25 eV": 12, "1.5 eV": 12, "2 eV": 11, "3 eV": 6.2, "5 eV": 5.2}, "plasmonic_quality_−ε1/ε2_at_633_nm": 0.41, "colour_CIELAB": {"L*": 76, "a*": -4, "b*": 12, "C*": 13}, "sunlight_absorbed_by_an_opaque_piece_percent": 41, "daylight_through_a_10_nm_film_percent": 44, "width_of_hyperbolic_range_eV": 0.0, "absorption_of_a_small_sphere_in_water_um2_per_um3": {"400 to 700 nm": 27, "700 to 1350 nm": 9.9}, "mean_interband_ε2_from_800_to_2500_nm": 21}, "ground_state": {"method": "r²SCAN", "program": "dft", "energy_above_hull_meV_per_atom": 19, "magnetic_order": "none"}, "notes_on_the_results": {"notes": ["The free electrons' plasma energy is 4.53 eV (4.8 across c and 4.0 along c). The plasmon is given for light polarised across c, where the crystal conducts best. That polarisation's ε₁ first rises through zero at 2.94 eV, but with an ε₂ of 5.0 that is too damped to count as a plasmon. The lowest zero that is sharp, or has little loss, is the plasmon at 8.33 eV.", "Up to 8 eV, the mean ε₂ of the transitions between bands has local peaks of 9.5 at 3.8 eV and 6.4 at 5.5 eV. For light polarised across c, the ε₂ of the transitions between bands is already over 1 at 0.3 eV, the lowest energy that is looked at, so no onset is given. A clear window, in which it stays under 1 just above the plasmon, is looked for only where the plasmon lies under 5 eV.", "At 633 nm, by axis, ε is −8.4 + 14i across c and 2.5 + 6.5i along c. Depending on the polarisation, it reflects 63% across c and 29% along c, a contrast of 33 points by the unrounded values.", "Between 0.5 and 5 eV, a small sphere of it in water absorbs with its most prominent peak at 2.60 eV, where its cross-section for each volume is 39 μm² per μm³ and ε is −2.9 + 5.4i for the polarisation that absorbs most. By 5 eV that cross-section has risen further, to 76. The sphere's plasmon needs ε₁ near −3.5 and a small ε₂.", "From 1.68 eV to 2.94 eV, ε₁ is negative for one polarisation and positive for another, and that is the widest of several such stretches. But to count as hyperbolic it has to be larger in size than ε₂ in both, and no such range is 0.05 eV wide. Within that stretch it comes nearest at 2.40 eV, where ε is −5.5 + 7.3i across c and 4.9 + 7.8i along c."]}, "run_times": {"this_property": ["r²SCAN single point with independent-particle optics (9 atoms, 324 k-points, 156 bands, k·p interpolation between the k-points): 1.7 min on 4 vCPUs (AMD EPYC)."]}}